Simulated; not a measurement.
{"formula": "LiAg2Bi3S6", "space_group": "C2/m", "property": "refractive index and optical absorption", "method": {"name": "r²SCAN by independent particles, moved to HSE06's gap, without excitons, local fields, phonons or spin–orbit coupling", "program": "dft", "known_error": "In our tests on 54 crystals with direct gaps over 1.2 eV, it missed the refractive index measured below the gap by 3% on average, while Abbe numbers were about a quarter too high, and absorption near the edge was often only half the measured."}, "notes": ["If p, d or f levels of Bi form a band edge, spin–orbit coupling mixes them, which can brighten a weak or forbidden transition, though not one that parity forbids, and can shrink the spread between polarisations.", "The onsets share the error of HSE06's gap. In our tests on 56 compounds of Tl, Pb or Bi, HSE06 without spin–orbit coupling missed the measured gap by 0.5 eV on average, and was usually too wide.", "Coordinates of k are in the reciprocal axes of the conventional cell.", "The remaining notes are on the crystal's structure and ground state.", "r²SCAN puts Cu's and Ag's filled d levels too high, so such a compound's gap is typically 0.6 to 1.1 eV too narrow, and can close.", "With spin–orbit coupling a gap in r²SCAN is usually too narrow, so it needn't be nearer the real one than the gap without."], "caution": "Some of these results are doubtful; see the notes after them.", "values": {"refractive_index_at_long_wavelengths": 3.51, "electronic_permittivity": 12.3, "refractive_index_at_589_nm": 4.44, "refractive_index_at_589_nm_by_polarisation": {"at 33° from a": 4.09, "at 44° from c": 4.51, "along b": 4.71}, "birefringence_at_long_wavelengths": 0.201, "birefringence_at_589_nm": 0.617, "abbe_number": null, "onset_of_direct_absorption_at_1_per_μm_eV": 1.88, "onset_above_band_gap_eV": 0.68, "onset_of_direct_absorption_at_10_per_μm_eV": 2.34, "direct_absorption_at_589_nm_per_μm": 2.3, "efficiency_of_an_ideal_solar_cell_0.5_μm_thick_by_direct_absorption_percent": 13.5}, "structure": {"cell": {"a": 17.256, "b": 4, "c": 7.82, "beta": 101.2}, "sites": [["Li", "2a", 0, 0, 0], ["Ag", "4i", 0.3331, 0, 0.6724], ["Bi", "2c", 0, 0, 0.5], ["Bi", "4i", 0.3339, 0, 0.1696], ["S", "4i", 0.1608, 0, 0.081], ["S", "4i", 0.167, 0, 0.5703], ["S", "4i", 0.4971, 0, 0.2418]], "relaxed_in": "r²SCAN", "starting_structure": "a calculated one from the Alexandria database"}, "ground_state": {"method": "r²SCAN", "program": "dft", "energy_above_hull_meV_per_atom": 8, "magnetic_order": "none"}, "notes_on_the_results": {"notes": ["Every transition is moved up by 0.30 eV, which makes the least direct gap 1.88 eV, as in HSE06. The band gap in HSE06 is 1.20 eV, and without phonons nothing is absorbed between the two.", "The transition across r²SCAN's least direct gap, at a point near k = (1, 0.07, −0.5), is weak: its Kane energy 2|p|²/m is 0.91 eV, as a mean over polarisations. The first transition at that point whose mean Kane energy is 1 eV or more lies 1.08 eV higher.", "Some polarisation reaches 1 per μm at 1.88 eV, and at 2.15 eV all of them do, a spread of 0.28 eV. The first polarisation lies at 29° from c and the last at 38° from a, 88° apart.", "Up to 9 eV, the mean ε₂, smoothed by 0.1 eV, has a peak of 25 at 3.2 eV.", "Light of 589 nm lies above the direct gap, so the index there is the real part of a complex one, which we haven't tested and which can change fast with the wavelength. The mean index rises by 0.5276 from 656 to 486 nm, for an Abbe number of 6.5, which doesn't count, since the crystal absorbs at or near those wavelengths.", "Sunlight (AM1.5G) offers 39.8 mA/cm² above the band gap of 1.20 eV, of which a film 500 nm thick on a mirror, with no reflection at its front, absorbs 16.6 by direct transitions. With only the radiative loss of a perfect absorber with that gap, a film's efficiency would be 13.5%. With so indirect a gap a real film also absorbs with a phonon's help, as silicon does, and could be far more efficient.", "Spin–orbit coupling, which is left out, narrows the least direct gap by 0.53 eV, and may move the onsets by as much. The absorption at 589 nm could then be much stronger. A solar cell's efficiency could be far from this one."]}, "run_times": {"this_property": ["HSE06 single point with band energies (12 atoms, 80 k-points, bands at 9 k-points): 30 s on 16 vCPUs (Intel Xeon).", "HSE06 single point (12 atoms, 80 k-points): 27 s on 16 vCPUs (Intel Xeon).", "r²SCAN single point with independent-particle optics (12 atoms, 144 k-points, 72-point k-mesh for the optics, 111 bands, k·p interpolation between the k-points): 74 s on 4 vCPUs (Intel Xeon).", "r²SCAN single point with independent-particle optics (12 atoms, 144 k-points, 1 k-point for the optics, 21 empty bands): 40 s on 4 vCPUs (Intel Xeon).", "Together these used 23 vCPU-minutes."]}}